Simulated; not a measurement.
{"formula": "ScFe2", "space_group": "P6_3/mmc", "property": "shifts of the vibrations at Γ with pressure", "method": {"name": "harmonic modes at Γ, from force constants by displacements in r²SCAN, in cells with 2% less and more volume, with the shape and atoms relaxed, in the same magnetic order", "program": "The DFT code, with our own scripts for the modes and their slopes", "known_error": "In our only test on a metal, Sb, the slope was nearly twice the measured one, while in 14 insulators without moments, half of 62 measured slopes, all under 10 cm⁻¹ per GPa, were met within 0.4."}, "notes": ["A Grüneisen parameter is −d ln ν/d ln V, and a slope is that times the frequency over the bulk modulus, both at zero pressure and 0 K.", "In our tests, two codes' Grüneisen parameters differed by up to 0.15 for lines above 170 cm⁻¹, and mostly by up to 0.4 for those from 90 to 150, and none under 90 was compared. For a line near 90 cm⁻¹ that pressure softens fast, they were −5.9 and −4.4.", "In our tests on 20 non-magnetic metals in r²SCAN, 1.5 times the k-points along each axis changed the highest line's Grüneisen parameter by 3% or less in 18, and by 10 and 14% in the other two.", "The k-points can move a metal's low modes far: in our tests a denser mesh raised one by half in one metal, and made a large imaginary one real in another.", "The remaining notes are on the crystal's structure and ground state.", "r²SCAN puts the magnetic metals Cr, Fe and Co too low in energy beside many of their compounds, so one that has been made can seem unstable, most of all where that element is among its competing phases.", "r²SCAN can give a metal moments that are too large, or that the real one lacks, and can choose the wrong order."], "caution": "Some of these results are doubtful; see the notes after them.", "structure": {"cell": {"a": 4.981, "c": 16.254}, "sites": [["Sc", "4e", 0, 0, 0.0935], ["Sc", "4f", "1/3", "2/3", 0.1563], ["Fe", "4f", "1/3", "2/3", 0.6243], ["Fe", "6g", 0.5, 0, 0], ["Fe", "6h", 0.8335, 0.667, 0.25]], "relaxed_in": "r²SCAN", "starting_structure": "a calculated one from the Materials Project"}, "values": {"highest_mode_slope_cm-1_per_GPa": 5.8, "highest_mode_gruneisen_parameter": 2.16, "least_gruneisen_parameter_of_modes_from_50_cm-1": 0.67, "modes": [{"frequency_cm-1": 62, "symmetry": "E2u", "allowed_in": "neither Raman nor infrared", "gruneisen_parameter": 1.6, "slope_cm-1_per_GPa": 0.8, "kinetic_energy_and_motion": "Fe 71%, Sc 29%"}, {"frequency_cm-1": 65, "symmetry": "E2g", "allowed_in": "Raman", "gruneisen_parameter": 1.6, "slope_cm-1_per_GPa": 0.9, "kinetic_energy_and_motion": "Fe 72%, Sc 28%"}, {"frequency_cm-1": 116, "symmetry": "B2u", "allowed_in": "neither Raman nor infrared", "gruneisen_parameter": 2.4, "slope_cm-1_per_GPa": 2.4, "kinetic_energy_and_motion": "Fe 74%, Sc 26%"}, {"frequency_cm-1": 119, "symmetry": "B1g", "allowed_in": "neither Raman nor infrared", "gruneisen_parameter": 1.8, "slope_cm-1_per_GPa": 1.9, "kinetic_energy_and_motion": "Fe 74%, Sc 26%"}, {"frequency_cm-1": 123, "symmetry": "E1u", "allowed_in": "infrared", "gruneisen_parameter": 1.7, "slope_cm-1_per_GPa": 1.8, "kinetic_energy_and_motion": "Fe 96%"}, {"frequency_cm-1": 135, "symmetry": "E1g", "allowed_in": "Raman", "gruneisen_parameter": 1.5, "slope_cm-1_per_GPa": 1.8, "kinetic_energy_and_motion": "Sc 63%, Fe 37%"}, {"frequency_cm-1": 179, "symmetry": "E2g", "allowed_in": "Raman", "gruneisen_parameter": 1.52, "slope_cm-1_per_GPa": 2.4, "kinetic_energy_and_motion": "Fe 57%, Sc 43%"}, {"frequency_cm-1": 179, "symmetry": "E2u", "allowed_in": "neither Raman nor infrared", "gruneisen_parameter": 1.76, "slope_cm-1_per_GPa": 2.8, "kinetic_energy_and_motion": "Fe 63%, Sc 37%"}, {"frequency_cm-1": 187, "symmetry": "A2u", "allowed_in": "infrared", "gruneisen_parameter": 2.17, "slope_cm-1_per_GPa": 3.5, "kinetic_energy_and_motion": "Fe 78%, Sc 22%"}, {"frequency_cm-1": 193, "symmetry": "E1u", "allowed_in": "infrared", "gruneisen_parameter": 1.59, "slope_cm-1_per_GPa": 2.7, "kinetic_energy_and_motion": "Sc 59%, Fe 41%"}, {"frequency_cm-1": 195, "symmetry": "B1u", "allowed_in": "neither Raman nor infrared", "gruneisen_parameter": 0.74, "slope_cm-1_per_GPa": 1.3, "kinetic_energy_and_motion": "Fe 100%"}, {"frequency_cm-1": 197, "symmetry": "A2u", "allowed_in": "infrared", "gruneisen_parameter": 1.72, "slope_cm-1_per_GPa": 3.0, "kinetic_energy_and_motion": "Fe 56%, Sc 44%"}, {"frequency_cm-1": 198, "symmetry": "E2u", "allowed_in": "neither Raman nor infrared", "gruneisen_parameter": 1.29, "slope_cm-1_per_GPa": 2.2, "kinetic_energy_and_motion": "Fe 95%"}, {"frequency_cm-1": 198, "symmetry": "B2u", "allowed_in": "neither Raman nor infrared", "gruneisen_parameter": 1.53, "slope_cm-1_per_GPa": 2.6, "kinetic_energy_and_motion": "Sc 72%, Fe 28%"}, {"frequency_cm-1": 198, "symmetry": "A2g", "allowed_in": "neither Raman nor infrared", "gruneisen_parameter": 0.7, "slope_cm-1_per_GPa": 1.2, "kinetic_energy_and_motion": "Fe 100%"}, {"frequency_cm-1": 200, "symmetry": "B1g", "allowed_in": "neither Raman nor infrared", "gruneisen_parameter": 1.7, "slope_cm-1_per_GPa": 3.0, "kinetic_energy_and_motion": "Sc 75%, Fe 25%"}, {"frequency_cm-1": 201, "symmetry": "E1u", "allowed_in": "infrared", "gruneisen_parameter": 1.6, "slope_cm-1_per_GPa": 2.8, "kinetic_energy_and_motion": "Fe 97%"}, {"frequency_cm-1": 202, "symmetry": "A1u", "allowed_in": "neither Raman nor infrared", "gruneisen_parameter": 0.67, "slope_cm-1_per_GPa": 1.2, "kinetic_energy_and_motion": "Fe 100%"}, {"frequency_cm-1": 203, "symmetry": "E1g", "allowed_in": "Raman", "gruneisen_parameter": 1.74, "slope_cm-1_per_GPa": 3.1, "kinetic_energy_and_motion": "Fe 95%"}, {"frequency_cm-1": 204, "symmetry": "B1u", "allowed_in": "neither Raman nor infrared", "gruneisen_parameter": 0.69, "slope_cm-1_per_GPa": 1.2, "kinetic_energy_and_motion": "Fe 100%"}, {"frequency_cm-1": 205, "symmetry": "E2g", "allowed_in": "Raman", "gruneisen_parameter": 1.86, "slope_cm-1_per_GPa": 3.3, "kinetic_energy_and_motion": "Fe 83%, Sc 17%"}, {"frequency_cm-1": 206, "symmetry": "E2u", "allowed_in": "neither Raman nor infrared", "gruneisen_parameter": 2.28, "slope_cm-1_per_GPa": 4.1, "kinetic_energy_and_motion": "Fe 75%, Sc 25%"}, {"frequency_cm-1": 206, "symmetry": "A2u", "allowed_in": "infrared", "gruneisen_parameter": 1.57, "slope_cm-1_per_GPa": 2.8, "kinetic_energy_and_motion": "Sc 99%"}, {"frequency_cm-1": 207, "symmetry": "E1u", "allowed_in": "infrared", "gruneisen_parameter": 1.98, "slope_cm-1_per_GPa": 3.6, "kinetic_energy_and_motion": "Fe 96%"}, {"frequency_cm-1": 214, "symmetry": "E2u", "allowed_in": "neither Raman nor infrared", "gruneisen_parameter": 1.65, "slope_cm-1_per_GPa": 3.1, "kinetic_energy_and_motion": "Fe 93%"}, {"frequency_cm-1": 223, "symmetry": "E1u", "allowed_in": "infrared", "gruneisen_parameter": 1.92, "slope_cm-1_per_GPa": 3.8, "kinetic_energy_and_motion": "Fe 86%"}, {"frequency_cm-1": 226, "symmetry": "E1g", "allowed_in": "Raman", "gruneisen_parameter": 2.23, "slope_cm-1_per_GPa": 4.4, "kinetic_energy_and_motion": "Fe 68%, Sc 32%"}, {"frequency_cm-1": 226, "symmetry": "A1g", "allowed_in": "Raman", "gruneisen_parameter": 2.06, "slope_cm-1_per_GPa": 4.1, "kinetic_energy_and_motion": "Fe 97%"}, {"frequency_cm-1": 233, "symmetry": "A1g", "allowed_in": "Raman", "gruneisen_parameter": 1.51, "slope_cm-1_per_GPa": 3.1, "kinetic_energy_and_motion": "Sc 97%"}, {"frequency_cm-1": 235, "symmetry": "B2u", "allowed_in": "neither Raman nor infrared", "gruneisen_parameter": 1.89, "slope_cm-1_per_GPa": 3.9, "kinetic_energy_and_motion": "Fe 69%, Sc 31%"}, {"frequency_cm-1": 237, "symmetry": "E2g", "allowed_in": "Raman", "gruneisen_parameter": 2.15, "slope_cm-1_per_GPa": 4.5, "kinetic_energy_and_motion": "Fe 79%, Sc 21%"}, {"frequency_cm-1": 245, "symmetry": "E2u", "allowed_in": "neither Raman nor infrared", "gruneisen_parameter": 2.15, "slope_cm-1_per_GPa": 4.6, "kinetic_energy_and_motion": "Fe 70%, Sc 30%"}, {"frequency_cm-1": 245, "symmetry": "B1g", "allowed_in": "neither Raman nor infrared", "gruneisen_parameter": 1.6, "slope_cm-1_per_GPa": 3.4, "kinetic_energy_and_motion": "Sc 60%, Fe 40%"}, {"frequency_cm-1": 251, "symmetry": "E1u", "allowed_in": "infrared", "gruneisen_parameter": 2.44, "slope_cm-1_per_GPa": 5.3, "kinetic_energy_and_motion": "Fe 88%"}, {"frequency_cm-1": 255, "symmetry": "B2u", "allowed_in": "neither Raman nor infrared", "gruneisen_parameter": 2.14, "slope_cm-1_per_GPa": 4.8, "kinetic_energy_and_motion": "Sc 68%, Fe 32%"}, {"frequency_cm-1": 255, "symmetry": "E1g", "allowed_in": "Raman", "gruneisen_parameter": 1.67, "slope_cm-1_per_GPa": 3.7, "kinetic_energy_and_motion": "Sc 100%"}, {"frequency_cm-1": 257, "symmetry": "A1g", "allowed_in": "Raman", "gruneisen_parameter": 1.63, "slope_cm-1_per_GPa": 3.7, "kinetic_energy_and_motion": "Sc 99%"}, {"frequency_cm-1": 258, "symmetry": "A2u", "allowed_in": "infrared", "gruneisen_parameter": 2.27, "slope_cm-1_per_GPa": 5.1, "kinetic_energy_and_motion": "Fe 95%"}, {"frequency_cm-1": 258, "symmetry": "E2g", "allowed_in": "Raman", "gruneisen_parameter": 1.93, "slope_cm-1_per_GPa": 4.4, "kinetic_energy_and_motion": "Sc 90%"}, {"frequency_cm-1": 261, "symmetry": "B1g", "allowed_in": "neither Raman nor infrared", "gruneisen_parameter": 2.03, "slope_cm-1_per_GPa": 4.6, "kinetic_energy_and_motion": "Fe 61%, Sc 39%"}, {"frequency_cm-1": 262, "symmetry": "E1u", "allowed_in": "infrared", "gruneisen_parameter": 2.07, "slope_cm-1_per_GPa": 4.8, "kinetic_energy_and_motion": "Sc 76%, Fe 24%"}, {"frequency_cm-1": 262, "symmetry": "E2u", "allowed_in": "neither Raman nor infrared", "gruneisen_parameter": 2.0, "slope_cm-1_per_GPa": 4.6, "kinetic_energy_and_motion": "Sc 69%, Fe 31%"}, {"frequency_cm-1": 289, "symmetry": "B2u", "allowed_in": "neither Raman nor infrared", "gruneisen_parameter": 2.4, "slope_cm-1_per_GPa": 6.1, "kinetic_energy_and_motion": "Fe 98%"}, {"frequency_cm-1": 295, "symmetry": "A1g", "allowed_in": "Raman", "gruneisen_parameter": 2.3, "slope_cm-1_per_GPa": 6.0, "kinetic_energy_and_motion": "Fe 99%"}, {"frequency_cm-1": 304, "symmetry": "A2u", "allowed_in": "infrared", "gruneisen_parameter": 2.21, "slope_cm-1_per_GPa": 5.9, "kinetic_energy_and_motion": "Fe 100%"}, {"frequency_cm-1": 309, "symmetry": "B2u", "allowed_in": "neither Raman nor infrared", "gruneisen_parameter": 2.16, "slope_cm-1_per_GPa": 5.8, "kinetic_energy_and_motion": "Fe 100%"}], "bulk_modulus_GPa": 114, "percent_change_of_axes_for_1_percent_of_volume": {"a": 0.33, "c": 0.33}}, "ground_state": {"method": "r²SCAN", "program": "dft", "energy_above_hull_meV_per_atom": 8, "magnetic_order": "ferrimagnetic"}, "notes_on_the_results": {"notes": ["If it's really a metal, free electrons largely hide the infrared lines.", "A separate calculation of its harmonic spectrum, by frozen waves, found no imaginary mode at its own wavevectors.", "The remaining notes are on the crystal's structure and ground state.", "The crystal lies 8 meV per atom above another structure of this formula, a measured one (COD 1523284) in space group Fd-3m."]}, "run_times": {"this_property": ["r²SCAN relaxation in a fixed cell, 5 runs (24 atoms, 300 k-points, spin-polarised): from 30 s (1 step) to 1.7 min (3 steps) on 16 vCPUs (Intel Xeon), summing to 5.0 min.", "r²SCAN finite-difference Γ-point phonons with their ground state, 3 runs (24 atoms, 300 k-points, spin-polarised): 24 to 61 min each on 16 vCPUs, summing to 2.2 h.", "Together these used 36 vCPU-hours."]}}